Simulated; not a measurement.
{"formula": "NbPt4Zn3", "space_group": "P4/mmm", "property": "Bader charges", "method": {"name": "r²SCAN, with Bader's analysis of the density", "program": "our DFT code", "known_error": "In our tests on over 100 crystals, our DFT code's and VASP's mean charges of an element differed by 0.01 e in the median, and by about 0.3 e at most, in perchlorates, where our DFT code's match a calculation with all the electrons."}, "notes": ["Sites are numbered by element in the order of the structure's list, and are given only where an element's atoms differ by 0.05 e or more.", "A Bader charge is not an oxidation state: in a salt it's usually smaller, and in an alloy it also counts how the atoms share the space.", "Our own script averages the atoms' charges, and gives any maximum of the density on a bond between two like atoms of a non-metal or metalloid to those atoms.", "Electrons between the atoms, as in an electride, count as an atom's unless the density has a maximum there.", "The values leave out spin–orbit coupling."], "structure": {"cell": {"a": 2.848, "c": 14.469}, "sites": [["Nb", "1a", 0, 0, 0], ["Pt", "2h", 0.5, 0.5, 0.1359], ["Pt", "2h", 0.5, 0.5, 0.3792], ["Zn", "1b", 0, 0, 0.5], ["Zn", "2g", 0, 0, 0.2599]], "relaxed_in": "r²SCAN", "starting_structure": "a calculated one from the Alexandria database"}, "values": {"mean_charges_e": {"Nb": 1.23, "Pt": -0.79, "Zn": 0.64}, "charges_of_unlike_sites_e": {"Pt1": -0.9, "Pt2": -0.67}, "mean_basin_volumes_Å3": {"Nb": 12.9, "Pt": 18.4, "Zn": 10.2}}, "ground_state": {"method": "r²SCAN", "program": "our DFT code", "energy_above_hull_meV_per_atom": 10, "magnetic_order": "none"}, "run_times": {"this_property": ["Our DFT code, r²SCAN single point with Bader charges (8 atoms, 864 k-points): 27 s on 4 vCPUs (AMD EPYC)."]}}